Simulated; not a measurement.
{"formula": "Ti4CrSi3", "space_group": "I4/mcm", "property": "surface energy and work function", "of": {"face": "(2 1 1)", "termination": "Ti, with 2 Ti at 0.24 Å beneath it as cut"}, "method": {"name": "r²SCAN on a slab", "program": "dft", "known_error": "In our r²SCAN tests on four faces of Fe and Ni, work functions were 0.25 to 1.0 eV too low, and Fe's mean surface energy matched measurement; other magnets' are untested."}, "notes": ["The slab was started in the crystal's magnetic order, and no other was tried at the face.", "The surface stress is rough: in our test on one face of a metal, it went from 0.8 to 1.9 N/m with the mesh and the thickness.", "The moments are sizes, for each element's outermost atoms, however deep those lie. Each is within a sphere whose radius is about 0.4 of its atom's shortest bond, so a change in that bond at the face changes the value by that alone.", "The cut breaks 25.2 Ti–Si (2.59 to 2.82 Å), 19.6 Ti–Ti (2.75 to 3.23 Å), 11.2 Ti–Cr (3.10 Å), 2.8 Cr–Si (2.47 Å), 1.4 Cr–Cr (2.44 Å) and 1.4 Si–Si (2.44 Å) bonds per nm², for the two new faces together.", "The slab is bare and stoichiometric. A learned potential (PET-OMat) chose its cut and starting positions, from which r²SCAN relaxed it. A reconstruction may have been missed, and no other thickness was tried.", "The remaining notes are on the crystal's structure and ground state.", "r²SCAN can give a metal moments that are too large, or that the real one lacks, and can choose the wrong order."], "structure": {"cell": {"a": 9.771, "c": 4.873}, "sites": [["Ti", "16k", 0.0811, 0.2197, 0], ["Cr", "4b", 0, 0.5, 0.25], ["Si", "4a", 0, 0, 0.25], ["Si", "8h", 0.1554, 0.6554, 0]], "relaxed_in": "r²SCAN", "starting_structure": "a guess, made by putting other elements into another crystal's structure, and relaxing or resizing it with learned potentials", "slab": {"atoms": 128, "thickness_A": 13.0, "surface_cell": {"a": 10.06, "b": 14.66, "gamma": 76.0}}}, "values": {"surface_energy_J_per_m2": 2.13, "work_function_eV": 3.51, "tensile_surface_stress_averaged_over_directions_N_per_m": 1.5, "outer_atoms_move_out_from_slab_middle_A": {"Ti": -0.26}, "moment_within_spheres_of_topmost_atoms_μB": {"Cr": 3.09}, "their_moment_within_spheres_in_the_crystal_μB": {"Cr": 2.05}}, "ground_state": {"method": "r²SCAN", "program": "dft", "energy_above_hull_meV_per_atom": 0, "magnetic_order": "antiferromagnetic"}, "run_times": {"this_property": ["The learned potential PET-OMat, first guess at the structure, which DFT may not use (32 atoms): 11 s on 4 vCPUs (AMD EPYC).", "The learned potential PET-OMat, screening and relaxations of candidate slabs, 4 runs: from 53 s (at most 96 atoms, 1 face) to 2.3 min (at most 96 atoms, 5 faces) on 16 vCPUs, summing to 5.4 min.", "r²SCAN relaxation in a fixed cell, 4 runs (spin-polarised, cell with vacuum): from 6.5 min (32 atoms, 64 k-points, 6 steps) to 29 min (128 atoms, 12 k-points, 6 steps) on 16 vCPUs, summing to 74 min.", "r²SCAN single point, 8 runs (spin-polarised): from 3.0 min (32 atoms, 720 k-points) to 23 min (128 atoms, 24 k-points, cell with vacuum) on 16 vCPUs (Intel Xeon), summing to 67 min.", "Together these used 39 vCPU-hours.", "These runs were for 4 cuts of its faces together."]}}